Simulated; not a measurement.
{"formula": "LaNi12B6", "space_group": "Cmc2_1", "property": "sound speeds, the Debye temperature, and rough estimates of the thermal conductivity", "method": {"name": "Christoffel's equation for sound, starting from the crystal as relaxed in vdW-DF-cx", "program": "VASP 6.6.1", "in_general": "The elastic constants, from strained cells in the ground state's own method, give the speeds and the Debye temperature. Cahill's model gives the conductivity of a glass, and Slack's formula a rough one for the crystal, with no scattering calculated and the anharmonicity guessed from Poisson's ratio. In our test on 51 measured crystals, with r²SCAN's elastic constants, Slack's was typically off by a factor of 2.6, either way. The ground state's own program gives the stresses. Our own scripts fit the elastic constants to them, and apply the published formulas."}, "structure": {"cell": {"a": 9.538, "b": 7.35, "c": 10.995}, "sites": [["La", "4a", 0, 0.1677, 0], ["Ni", "4a", 0, 0.2213, 0.4007], ["Ni", "4a", 0, 0.4319, 0.5836], ["Ni", "8b", 0.133, 0.0119, 0.2453], ["Ni", "8b", 0.1324, 0.3282, 0.7647], ["Ni", "8b", 0.1321, 0.3411, 0.225], ["Ni", "8b", 0.182, 0.1885, 0.5631], ["Ni", "8b", 0.1907, 0.4656, 0.4328], ["B", "4a", 0, 0.1647, 0.6661], ["B", "4a", 0, 0.4853, 0.3395], ["B", "8b", 0.2064, 0.1926, 0.3784], ["B", "8b", 0.2142, 0.4625, 0.6144]], "relaxed_in": "vdW-DF-cx", "starting_structure": "a measured one from the Crystallography Open Database"}, "values": {"longitudinal_sound_speed_of_a_polycrystal_in_km/s": null, "shear_sound_speed_of_a_polycrystal_in_km/s": null, "Debye_mean_of_the_sound_speeds_in_km/s": null, "highest_sound_speed_in_any_direction_in_km/s": null, "lowest_sound_speed_in_any_direction_in_km/s": null, "acoustic_impedance_of_a_polycrystal_in_MRayl": null, "Debye_temperature_from_the_elastic_constants_in_K": null, "least_lattice_thermal_conductivity_at_300_K_by_Cahill's_model_in_W/(m_K)": null, "lattice_thermal_conductivity_at_300_K_by_Slack's_formula_in_W/(m_K)": null}, "notes_on_the_results": {"notes": ["Sound, from the elastic constants by VASP's vdW-DF-cx: not settled, since a strained cell's calculation failed."]}, "run_times": {"this_calculation": ["The learned potential PET-OMat, finite-difference Hessian to precondition DFT's relaxation (38 atoms): 22 s on 4 vCPUs (AMD EPYC).", "VASP, vdW-DF-cx relaxation in a fixed cell for the elastic constants, unfinished (38 atoms, 600 k-points): 10 h on 32 vCPUs (AMD EPYC).", "Together these used 333 vCPU-hours."]}}